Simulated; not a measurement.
{"formula": "YP5O14", "space_group": "Pnma", "property": "elastic stiffness", "method": {"name": "r²SCAN, from the stresses under strains of about 1% with the atoms relaxed, at 0 K", "program": "dft", "known_error": "In our tests of r²SCAN on semiconductors and insulators without moments, the bulk modulus was typically 6% from the measured one (167 crystals), and the shear modulus 4%, mostly too high (57)."}, "notes": ["The constants are the independent ones, in Voigt's notation, with x along a and y in the plane of a and b.", "The first three moduli are a polycrystal's, as Hill's means of Reuss's and Voigt's bounds, and they give the sound speeds and the Debye temperature. The hydrostatic bulk modulus is a single crystal's, in the limit of zero pressure. The minimum conductivity is Cahill's estimate of what vibrations alone would carry in the same solid fully disordered, at high temperature, and isn't the crystal's.", "An elastically stable crystal can still have unstable vibrations.", "The remaining notes are on the crystal's structure and ground state.", "The gap in r²SCAN is typically 20 to 30% too narrow, by our tests."], "structure": {"cell": {"a": 8.724, "b": 12.747, "c": 8.983}, "sites": [["Y", "4c", 0.0192, 0.25, 0.0573], ["P", "4c", 0.4285, 0.25, 0.0068], ["P", "8d", 0.009, 0.5824, 0.2978], ["P", "8d", 0.2431, 0.5679, 0.7731], ["O", "4c", 0.2721, 0.25, 0.9422], ["O", "4c", 0.4607, 0.25, 0.1676], ["O", "8d", 0.0069, 0.6358, 0.1537], ["O", "8d", 0.0257, 0.1533, 0.5643], ["O", "8d", 0.1124, 0.5063, 0.6803], ["O", "8d", 0.1568, 0.1171, 0.1602], ["O", "8d", 0.1652, 0.5301, 0.3441], ["O", "8d", 0.1738, 0.6276, 0.8965]], "relaxed_in": "r²SCAN", "starting_structure": "a measured one from the Crystallography Open Database"}, "values": {"bulk_modulus_GPa": 72.3, "shear_modulus_GPa": 36.2, "young_modulus_GPa": 93.0, "poisson_ratio": 0.29, "elastically_stable": true, "elastic_constants_GPa": {"C11": 143, "C12": 57.5, "C13": 35.8, "C22": 153, "C23": 56.9, "C33": 86.6, "C44": 26.5, "C55": 32.5, "C66": 52.4}, "density_g_per_cm3": 3.11, "hydrostatic_bulk_modulus_GPa": 68.7, "bulk_modulus_bounds_GPa": [68.7, 76.0], "shear_modulus_bounds_GPa": [34.5, 37.8], "universal_anisotropy_index": 0.59, "bulk_over_shear_modulus": 2.0, "young_moduli_along_x_y_z_GPa": [119, 107, 63.8], "linear_compressibilities_along_x_y_z_per_TPa": [4.09, 1.76, 8.7], "longitudinal_sound_speed_km_per_s": 6.23, "transverse_sound_speed_km_per_s": 3.41, "mean_sound_speed_km_per_s": 3.8, "debye_temperature_K": 488, "minimum_lattice_thermal_conductivity_W_per_m_K": 1.3}, "ground_state": {"method": "r²SCAN", "program": "dft", "energy_above_hull_meV_per_atom": 0, "magnetic_order": "none"}, "run_times": {"this_property": ["r²SCAN relaxation in a fixed cell for the elastic constants, 2 runs (80 atoms, 24 k-points): 6 s (7 steps) and 7 s (8 steps) on one H100 GPU.", "r²SCAN relaxation in a fixed cell for the elastic constants, 4 runs (80 atoms, 24 k-points): from 51 s (7 steps) to 2.4 min (9 steps) on 16 vCPUs, summing to 5.5 min.", "r²SCAN relaxation in a fixed cell for the elastic constants (80 atoms, 24 k-points, 5 steps): 2.3 min on 4 vCPUs (Intel Xeon 6975P-C).", "Together these used 97 vCPU-minutes and 13 s of an H100."]}}